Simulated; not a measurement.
{"formula": "LiGeNbO5", "space_group": "Pnma", "property": "spin–orbit splittings at the band edges", "method": {"name": "r²SCAN with spin–orbit coupling", "program": "dft", "known_error": "In our tests on 11 semiconductors with no atom heavier than tellurium, r²SCAN's split-off energies were typically 5% under the measured ones (in Carrier and Wei, arXiv:cond-mat/0403409), while its gaps are usually too narrow, and its spin splittings have had only one test against measurement (Sakano et al., arXiv:1205.3005)."}, "notes": ["The bands, and so the gap, were made self-consistent with spin–orbit coupling, with no atom moved.", "The crystal has an inversion, which with time reversal keeps every level twofold, so no band's spins are split.", "Coordinates of k are in the reciprocal axes of the conventional cell.", "The remaining notes are on the crystal's structure and ground state.", "In a wide-gap oxide of Ti, V, Nb, Ta, Mo or W, the gap in r²SCAN is typically 0 to 15% below the measured edge of absorption, by our tests."], "values": {"r²SCAN_gap_without_the_coupling_eV": 4.12, "r²SCAN_gap_with_the_coupling_eV": 4.11, "valence_top_at": "zone-boundary point k = (0, 0, 0.5)", "conduction_bottom_at": "near k = (0, 0.48, 0)", "valence_spin_splitting_meV": 0, "valence_spin_splitting_coefficient_α_eV_Å": 0, "conduction_spin_splitting_meV": 0, "conduction_spin_splitting_coefficient_α_eV_Å": 0}, "structure": {"cell": {"a": 7.77, "b": 6.713, "c": 7.519}, "sites": [["Li", "4a", 0, 0, 0], ["Ge", "4c", 0.1304, 0.25, 0.3671], ["Nb", "4c", 0.3381, 0.25, 0.7729], ["O", "4c", 0.1148, 0.25, 0.8369], ["O", "4c", 0.3152, 0.25, 0.4997], ["O", "4c", 0.444, 0.25, 0.0008], ["O", "8d", 0.1245, 0.0399, 0.232]], "relaxed_in": "r²SCAN", "starting_structure": "a measured one from the Crystallography Open Database"}, "ground_state": {"method": "r²SCAN", "program": "dft", "energy_above_hull_meV_per_atom": 5, "magnetic_order": "none"}, "notes_on_the_results": {"notes": ["Without the coupling, neither edge is a threefold level that lies clear of the other bands, so no split-off energy is given."]}, "run_times": {"this_property": ["r²SCAN+SOC single point with band energies (32 atoms, 36 k-points, with a search for the band edges over many further k-points): 26 s on 16 vCPUs (AMD EPYC)."]}}